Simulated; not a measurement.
{"formula": "Co5Ge2", "space_group": "P6_3cm", "property": "magnetic ground state among collinear orders", "method": {"name": "r²SCAN", "program": "dft", "known_error": "On metals of V to Ni other than oxides and halides in our tests, it told rightly whether a magnet has a net moment or is an antiferromagnet in 82 of 96, made strong magnets' net moments 14% too large on average, and gave moments to 13 of 22 that have no magnetic order. Its competing phases and elements may have used any of our builds. Put on one zero, their energies agreed within 0.13 meV per atom in nine of ten, but about one magnetic run in fifty ended in another state."}, "notes": ["The moments are spins alone, and a site's is that within a sphere whose radius is about 0.4 of its atom's shortest bond.", "A label such as Co1 counts that element's sites, in the structure's order.", "Moments that are too large can reverse the polarisation's sign, as they do in iron.", "r²SCAN puts the magnetic metals Cr, Fe and Co too low in energy beside many of their compounds, so one that has been made can seem unstable, most of all where that element is among its competing phases.", "In our tests r²SCAN made most magnetic metals' net moments too large, a few by over half. A weak moment can be several times too large, and even a large one may not be real."], "caution": "Some of these results are doubtful; see the notes after them.", "values": {"magnetic_order": "ferromagnetic", "kind_of_order_is_decided_in_this_method": true, "net_moment_μB_per_formula_unit": 6.39, "magnetisation_T": 0.91, "site_moments_μB": {"Co1": 1.27, "Co2": 1.33, "Co3": 1.56, "Co4": 1.19, "Co5": 1.11, "Co6": 1.79, "Ge1": -0.06, "Ge2": -0.05, "Ge3": -0.04}, "spin_polarisation_at_fermi_level_percent": -53, "list_of_orders": [{"order": "parallel spins", "energy_meV_per_magnetic_atom": 0}, {"order": "spins opposed in none of the Co2–Co3 pairs at 2.45 Å, none of the Co5–Co6 pairs at 2.50 Å, none of the Co3–Co4 pairs at 2.50 Å and all of the Co3–Co6 pairs at 2.52 Å", "energy_meV_per_magnetic_atom": 24}, {"order": "spins opposed in none of the Co2–Co3 pairs at 2.45 Å, none of the Co5–Co6 pairs at 2.50 Å, all of the Co3–Co4 pairs at 2.50 Å and none of the Co3–Co6 pairs at 2.52 Å", "energy_meV_per_magnetic_atom": 47}]}, "structure": {"cell": {"a": 6.798, "c": 12.238}, "sites": [["Co", "2a", 0, 0, 0], ["Co", "4b", "1/3", "2/3", 0.1394], ["Co", "6c", 0.296, 0, 0.1784], ["Co", "6c", 0.3113, 0, 0.3824], ["Co", "6c", 0.3561, 0, 0.7726], ["Co", "6c", 0.3686, 0, 0.9765], ["Ge", "2a", 0, 0, 0.295], ["Ge", "4b", "1/3", "2/3", 0.3425], ["Ge", "6c", 0.3278, 0, 0.5767]], "relaxed_in": "r²SCAN", "starting_structure": "a guess, made by putting other elements into another crystal's structure, and relaxing or resizing it with learned potentials"}, "ground_state": {"method": "r²SCAN", "program": "dft", "energy_above_hull_meV_per_atom": 81}, "notes_on_the_results": {"notes": ["By their coarse meshes of k-points, the list's energies can be several meV off.", "The polarisation is averaged over about 0.1 eV, and is negative since it favours the minority spin.", "This is the lowest state found from 33 collinear starts. The list's distances and energies, per Co, are from rougher runs with fewer k-points, on the structure relaxed from parallel spins. With the two compared states relaxed and with the full k-points, the best other state lies 17.7 meV per Co higher. The list leaves out further states, from +70 up.", "The best other state, which lay at +24 meV per Co in the rougher runs, has relaxed into a structure that differs from the ground state's by a strain of up to 1.0% and shifts of up to 0.12 Å. A start with parallel spins that is relaxed from there reaches no clearly lower form."]}}